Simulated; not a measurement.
{"formula": "Pr(SO4)(OH)", "space_group": "P2_1/c", "property": "elastic stiffness", "method": {"name": "r²SCAN, from the stresses under strains of about 1% with the atoms relaxed, at 0 K", "program": "our DFT code", "known_error": "In our tests of r²SCAN on semiconductors and insulators without moments, the bulk modulus was typically 6% from the measured one (167 crystals), and the shear modulus 4%, mostly too high (57)."}, "notes": ["The constants are the independent ones, in Voigt's notation, with x along a and y in the plane of a and b.", "The first three moduli are a polycrystal's, as Hill's means of Reuss's and Voigt's bounds, and they give the sound speeds and the Debye temperature. The hydrostatic bulk modulus is a single crystal's, in the limit of zero pressure. The minimum conductivity is Cahill's estimate of what vibrations alone would carry in the same solid fully disordered, at high temperature, and isn't the crystal's.", "An elastically stable crystal can still have unstable vibrations.", "With 4f held in the core, any softening from those electrons' order or their response to a strain is left out. In our tests on 19 such crystals of trivalent lanthanides, eight of them elements, the bulk modulus was typically 4% from the measured one.", "The remaining notes are on the crystal's structure and ground state.", "Pr is calculated as trivalent, with its 4f electrons held in the core, so their moment and levels are left out. Its PAW file is pslibrary's, regenerated with an added f projector that was set by agreement with VASP.", "Pr's filled 4f level can really lie above the anions' bands, and narrow the gap greatly.", "The gap in r²SCAN is usually too narrow, unless a real 4f level lies inside it."], "values": {"bulk_modulus_GPa": 85.8, "shear_modulus_GPa": 35.5, "young_modulus_GPa": 93.6, "poisson_ratio": 0.32, "elastically_stable": true, "elastic_constants_GPa": {"C11": 145, "C12": 43.1, "C13": 77.3, "C22": 156, "C23": 62.9, "C33": 107, "C44": 33.6, "C55": 61.0, "C66": 33.6, "C15": -1.8, "C25": 5.0, "C35": -6.5, "C46": 16.8}, "density_g_per_cm3": 4.49, "hydrostatic_bulk_modulus_GPa": 85.5, "bulk_modulus_bounds_GPa": [85.5, 86.1], "shear_modulus_bounds_GPa": [30.3, 40.7], "universal_anisotropy_index": 1.7, "bulk_over_shear_modulus": 2.42, "young_moduli_along_x_y_z_GPa": [89.2, 118, 53.7], "linear_compressibilities_along_x_y_z_per_TPa": [3.17, 3.49, 5.04], "longitudinal_sound_speed_km_per_s": 5.44, "transverse_sound_speed_km_per_s": 2.81, "mean_sound_speed_km_per_s": 3.15, "debye_temperature_K": 412, "minimum_lattice_thermal_conductivity_W_per_m_K": 1.2}, "structure": {"cell": {"a": 4.52, "b": 12.578, "c": 7.091, "beta": 111.38}, "sites": [["Pr", "4e", 0.1636, 0.0653, 0.3017], ["H", "4e", 0.2096, 0.6542, 0.972], ["S", "4e", 0.4031, 0.1448, 0.8857], ["O", "4e", 0.198, 0.0688, 0.9482], ["O", "4e", 0.2254, 0.2438, 0.816], ["O", "4e", 0.2368, 0.586, 0.0402], ["O", "4e", 0.3055, 0.6653, 0.441], ["O", "4e", 0.4696, 0.0953, 0.7162]], "relaxed_in": "r²SCAN", "starting_structure": "a measured one from the Crystallography Open Database"}, "ground_state": {"method": "r²SCAN", "program": "our DFT code", "energy_above_hull_meV_per_atom": 0, "magnetic_order_without_4f_moments": "none"}, "run_times": {"this_property": ["Our DFT code, r²SCAN relaxation in a fixed cell for the elastic constants, 9 runs (32 atoms, 56 k-points): from 14 s (3 steps) to 38 s (6 steps) on 16 vCPUs (AMD EPYC), summing to 4.0 min."]}}